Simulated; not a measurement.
{"formula": "SrLa2ZrO6", "space_group": "R3", "property": "Pockels effect", "method": {"name": "r²SCAN perturbation theory for χ⁽²⁾, the Raman tensors, the Born charges and the vibrations at Γ, in a clamped cell at 0 K and at low optical frequency", "program": "The DFT code, with our own scripts for combining those by Veithen, Gonze and Ghosez's formula", "known_error": "In our tests on ten bulk crystals with gaps over 1.5 eV in r²SCAN, a main entry was typically 16% from the measured one and 0.6 to 1.3 times it, but three or four times off against films of AlN and GaN, and other entries were rougher."}, "notes": ["r is in Voigt's notation, with x along a and z along c. Symmetry gives the entries that aren't listed, and all change sign in the inverted crystal.", "Each largest value is over all polarisations of the light and directions of the field. The field's sense, which isn't given, is the one that makes r positive, and its parts' signs follow that.", "A field E changes the refractive index n by −n³rE/2.", "The remaining notes are on the crystal's structure and ground state.", "The gap in r²SCAN is typically 20 to 30% too narrow, by our tests."], "values": {"largest_r_pm_per_V": 3.9, "largest_n3r_pm_per_V": 32.9, "largest_n3r_over_the_permittivity_along_the_field_pm_per_V": 1.7, "of_the_largest_r": {"light_polarised": "at θ = 79° from z and φ = −6° from x", "field": "at θ = 41° from z and φ = −6° from x", "electrons_part_pm_per_V": 0.41, "ions_part_pm_per_V": 3.49, "clamped_permittivity_along_the_field": 19.4, "vibrations_that_give_most": [{"frequency_cm-1": 184, "part_pm_per_V": 1.45, "kinetic_energy": "41% on O, 28% on La and 22% on Sr"}, {"frequency_cm-1": 312, "part_pm_per_V": 0.73, "kinetic_energy": "75% on O and 21% on Zr"}, {"frequency_cm-1": 195, "part_pm_per_V": 0.6, "kinetic_energy": "37% on O, 31% on Sr, 19% on Zr and 13% on La"}]}, "r_pm_per_V": {"r13": -3.03, "r11": -2.12, "r51": -1.14, "r22": -0.69, "r33": -0.2, "r41": -0.01}, "electrons_parts_pm_per_V": {"r13": -0.24, "r11": -0.29, "r51": -0.25, "r22": -0.01, "r33": 0.13, "r41": 0.0}, "ions_parts_pm_per_V": {"r13": -2.8, "r11": -1.83, "r51": -0.89, "r22": -0.68, "r33": -0.33, "r41": -0.01}, "refractive_indices_for_light_polarised": {"across c": 2.039, "along c": 1.981}}, "structure": {"cell": {"a": 6.034, "c": 15.243}, "sites": [["Sr", "3a", 0, 0, 0], ["La", "3a", 0, 0, 0.2278], ["La", "3a", 0, 0, 0.7289], ["Zr", "3a", 0, 0, 0.5096], ["O", "9b", 0.0511, 0.3382, 0.1136], ["O", "9b", 0.0652, 0.6646, 0.271]], "relaxed_in": "r²SCAN", "starting_structure": "a calculated one from the Alexandria database"}, "ground_state": {"method": "r²SCAN", "program": "dft", "energy_above_hull_meV_per_atom": 67, "magnetic_order": "none"}, "notes_on_the_results": {"notes": ["The electrons' response keeps r²SCAN's own gap, which is about 4.8 eV on its k-mesh, though a mesh can miss the band edges. The cell is clamped, as above its acoustic resonances, so the part that a piezoelectric strain adds is left out.", "The product n³r is largest for about the same light and field as r.", "The ratio of n³r to the clamped permittivity along the field is largest for about the same light and field as r."]}, "run_times": {"this_property": ["r²SCAN DFPT Raman tensors and χ⁽²⁾ with their ground state (10 atoms, 3×3×3 k-mesh, further k-points of its own for the field's response): 60 s on 16 vCPUs (Intel Xeon).", "r²SCAN DFPT Γ-point phonons, permittivity and Born charges with their ground state (10 atoms, 4×4×4 k-mesh, further k-points of its own for the field's response): 33 s on 16 vCPUs (Intel Xeon).", "Together these used 25 vCPU-minutes."]}}